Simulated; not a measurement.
{"formula": "NbNi9Ga2", "space_group": "P4/mmm", "property": "optical response and colour of a metal", "method": {"name": "r²SCAN", "program": "dft", "known_error": "In our tests on 21 metals, its reflectance near 633 nm missed the measured one by 4 percentage points in the median, but by 19 to 28 in copper, TiN and AuAl₂, and in an earlier test by 38 in VN."}, "notes": ["The spectrum is that of independent particles, without local fields or spin–orbit coupling. The free electrons' damping isn't calculated, but taken as 0.1 eV. The transitions between bands are smeared by 0.1 eV, and their lifetimes, which would smooth peaks and dips, are left out.", "A reflectance is a flat surface's at normal incidence, and the colour is that of its mirror reflection in daylight. They and ε are means over polarisations. The film is free-standing and has that mean ε, and the sunlight is AM1.5G. The sphere is far smaller than the wavelength, and a value for a range is a mean over photon energy.", "These are the figures of the magnetic order that is given, and can change much with that order. The plasma energy and colour can be far off if the moments are false.", "The lowest plasmon is taken as the first energy at which ε₁ rises through zero with an ε₂ under 2, or under 5 if that zero is sharp. The strongest peak of energy loss can lie far higher. Over 8 eV ε₁ often grazes zero, so the plasmon can be many eV wide, and another zero could have counted. Its energy hasn't been tested against measurement."], "caution": "The crystal's structure or ground state is in some doubt; see the notes after the results.", "structure": {"cell": {"a": 3.589, "c": 10.591}, "sites": [["Nb", "1a", 0, 0, 0], ["Ni", "1c", 0.5, 0.5, 0], ["Ni", "2e", 0, 0.5, 0.5], ["Ni", "2h", 0.5, 0.5, 0.3365], ["Ni", "4i", 0, 0.5, 0.1711], ["Ga", "2g", 0, 0, 0.3385]], "relaxed_in": "r²SCAN", "starting_structure": "a calculated one, made by putting other elements into a structure from the Materials Project or the Crystallography Open Database and relaxing it with the learned potential PET-OMat"}, "values": {"unscreened_plasma_energy_of_free_electrons_eV": 2.51, "least_unscreened_plasma_energy_over_polarisations_eV": 2.24, "polarisation_of_plasmon_and_onset": "across c", "lowest_plasmon_eV": 17.29, "interband_onset_eV": null, "reflectance_percent": {"450 nm": 60, "550 nm": 63, "633 nm": 65, "650 nm": 67}, "permittivity_at_633_nm": {"ε1": -9.2, "ε2": 28}, "interband_ε2": {"0.5 eV": 35, "0.75 eV": 52, "1 eV": 62, "1.25 eV": 69, "1.5 eV": 60, "2 eV": 27, "3 eV": 16, "5 eV": 7.3}, "plasmonic_quality_−ε1/ε2_at_633_nm": 0.33, "colour_CIELAB": {"L*": 83, "a*": 1, "b*": 3, "C*": 3}, "sunlight_absorbed_by_an_opaque_piece_percent": 35, "daylight_through_a_10_nm_film_percent": 17, "width_of_hyperbolic_range_eV": 0.0, "absorption_of_a_small_sphere_in_water_um2_per_um3": {"400 to 700 nm": 13, "700 to 1350 nm": 2.3}, "mean_interband_ε2_from_800_to_2500_nm": 58}, "ground_state": {"method": "r²SCAN", "program": "dft", "energy_above_hull_meV_per_atom": 0, "magnetic_order": "ferromagnetic", "kind_of_order_is_decided_in_this_method": false}, "notes_on_the_results": {"notes": ["The free electrons' plasma energy is 2.51 eV (2.6 across c and 2.2 along c). The plasmon is given for light polarised across c, where the crystal conducts best. That polarisation's ε₁ first rises through zero at 0.30 eV, but with an ε₂ of 47 that is too damped to count as a plasmon. The lowest zero that is sharp, or has little loss, is the plasmon at 17.29 eV.", "Up to 8 eV, the mean ε₂ of the transitions between bands has a local peak of 69 at 1.3 eV. For light polarised across c, the ε₂ of the transitions between bands is already over 1 at 0.3 eV, the lowest energy that is looked at, so no onset is given. A clear window, in which it stays under 1 just above the plasmon, is looked for only where the plasmon lies under 5 eV.", "At 633 nm, depending on the polarisation, it reflects 66% across c and 64% along c, a contrast of 2 points.", "The absorption of a small sphere of it in water has no strong, clear peak between 0.5 and 5 eV, but rises to 73 μm² per μm³ by 5 eV. The sphere's plasmon needs ε₁ near −3.5 and a small ε₂.", "The remaining notes are on the crystal's structure and ground state.", "The magnetic order is undecided, since the lowest states are too close to rank with confidence. DFT often gives a metal weak moments that the real one lacks, so this one's may not be real."]}, "run_times": {"this_property": ["r²SCAN single point with independent-particle optics (12 atoms, 784 k-points, 196-point k-mesh for the optics, 198 bands, k·p interpolation between the k-points, spin-polarised): 87 s on 16 vCPUs (AMD EPYC)."]}}